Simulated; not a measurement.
{"material": "amorphous Mo₅₀Nb₃₂Ni₁₈", "nominal_atomic_percent": {"Mo": 50.0, "Nb": 32.0, "Ni": 18.0}, "how_its_cells_were_made": "The learned potential PET-MAD-S 1.6 cooled 6 melts of about 100 atoms (starting temperature 2000 to 2200 K) at 16 to 18 K/ps, with its pressure corrected to DFT's, to 45% of their starting temperature, and then to 300 K in a few ps. VASP, in r²SCAN at one k-point, without spin, then relaxed each glass's atoms and volume at 0 K. So fast a quench leaves more disorder than a real glass has, and the composition may really crystallise or unmix.", "cell": "Number 3 of 6. One cell's values scatter about the glass's.", "atoms_in_the_cell": {"Mo": 50, "Nb": 32, "Ni": 18}, "structure": {"method": "A learned potential's quench, relaxed in r²SCAN by VASP.", "cubic_cell_side_angstrom": 11.653, "positions_angstrom": {"Mo": [[6.18, 9.57, 5.14], [10.71, 10.18, 10.46], [7.9, 8.5, 2.69], [5.07, 3.16, 10.55], [9.09, 9.14, 5.31], [3.71, 10.3, 8.51], [10.84, 2.9, 4.2], [8.36, 2.18, 4.76], [4.33, 9.35, 2.63], [7.97, 11.06, 3.87], [1.0, 8.67, 11.19], [6.13, 3.19, 1.36], [6.01, 10.86, 7.64], [7.21, 4.83, 11.3], [2.56, 2.76, 9.65], [4.81, 5.17, 1.31], [2.9, 4.98, 10.97], [9.58, 5.61, 11.31], [0.56, 5.99, 4.51], [10.21, 7.07, 6.59], [10.68, 5.08, 9.07], [10.4, 8.04, 1.05], [2.91, 0.15, 2.22], [3.0, 7.47, 9.37], [2.13, 0.79, 8.06], [1.87, 4.72, 1.88], [9.95, 7.21, 3.76], [0.69, 7.28, 8.19], [7.0, 1.37, 2.68], [3.54, 5.47, 3.66], [6.48, 4.26, 3.73], [11.09, 0.33, 8.28], [9.19, 4.83, 4.7], [5.14, 6.12, 10.12], [10.94, 5.22, 2.16], [0.09, 2.63, 8.89], [10.58, 9.85, 3.23], [6.42, 10.28, 1.56], [3.19, 2.56, 0.54], [5.64, 7.17, 3.21], [4.93, 8.17, 6.86], [0.16, 3.68, 11.3], [7.81, 1.47, 0.15], [1.15, 9.86, 8.75], [0.19, 10.9, 1.37], [0.61, 6.23, 11.21], [7.99, 5.88, 2.05], [4.21, 3.62, 5.61], [8.27, 11.33, 6.59], [4.96, 0.61, 0.83]], "Nb": [[3.19, 8.0, 4.51], [6.64, 4.01, 6.38], [7.45, 6.85, 5.28], [1.62, 0.19, 10.89], [9.24, 3.36, 1.41], [8.26, 8.57, 11.24], [9.95, 0.92, 2.6], [8.82, 2.9, 9.83], [1.05, 0.6, 3.99], [0.32, 8.67, 5.55], [6.33, 10.66, 10.44], [3.73, 10.71, 5.6], [10.6, 1.18, 11.21], [8.64, 11.37, 9.34], [1.73, 3.51, 4.57], [3.85, 9.82, 11.17], [10.49, 0.05, 5.45], [4.0, 2.48, 3.1], [8.58, 5.47, 7.72], [4.7, 1.75, 7.8], [4.16, 4.73, 8.21], [11.6, 4.56, 6.62], [10.23, 7.75, 9.52], [0.79, 2.21, 1.77], [9.65, 2.65, 6.99], [7.78, 8.63, 7.82], [8.95, 10.74, 0.96], [0.91, 7.62, 2.47], [2.43, 6.08, 6.42], [3.31, 7.21, 0.94], [5.9, 7.76, 0.37], [5.88, 1.22, 5.32]], "Ni": [[7.38, 1.77, 7.53], [5.64, 8.47, 9.3], [6.69, 3.91, 8.85], [6.19, 6.32, 7.79], [0.52, 1.85, 6.29], [2.49, 8.72, 6.94], [2.91, 1.41, 5.7], [4.11, 0.69, 10.09], [1.6, 5.02, 8.8], [1.22, 10.96, 6.29], [2.24, 3.32, 7.19], [2.23, 9.57, 1.37], [6.49, 1.35, 9.59], [5.13, 11.53, 3.47], [10.3, 9.65, 7.62], [1.63, 9.91, 3.68], [7.54, 6.83, 9.75], [5.05, 6.02, 5.58]]}}, "density": {"method": "The volume that VASP's r²SCAN gave after the learned potential's quench.", "known_error": "Against 31 measured amorphous metals it was 3% high on average, and its root-mean-square error in a change was 9%.", "g_per_cm3": 9.26}, "resistivity": {"method": "Calculated by the Kubo–Greenwood formula, in r²SCAN without spin, by our plane-wave PAW DFT code, at 500 eV on a shifted 3×3×3 mesh. The formula's delta function is broadened to a half-width of 0.1 eV at 1/e of its height. The conductivity is averaged over the axes. The structure is VASP's relaxed one, with no thermal motion, so the temperature enters only by the Fermi function. Spin–orbit coupling, localisation beyond the cell, and a real sample's impurities, voids and surfaces are left out.", "known_error": "It narrowly missed our bar on 93 measured amorphous metals with under 40% of Mn, Fe and Co. It was about 10% low on average, and the root-mean-square error of the logarithm was 26% (32% among films), against 53% for one constant. By a split made afterwards, the 71 that are based on transition metals give 21% against 28%, with 83% of clearly different pairs in the right order, where our bar is 85%. All ten that measure over 300 µΩ cm came out at 0.4 to 0.7 of that. Only one of the 93 held nitrogen, and none was a boride or phosphide of an early transition metal.", "at_300_k_microohm_cm": 106.0, "at_other_broadenings_microohm_cm": {"0.05 eV": 108.0, "0.2 eV": 109.0, "0.4 eV": 109.0}, "notes_on_the_results": {"cautions": ["Among the checked alloys that were calculated at 100 to 200 µΩ cm, one constant did as well as this method (22%), so a small difference from another such alloy may not be real."]}}, "density_of_states": {"method": "Our sums over the same levels, in r²SCAN without spin, by our plane-wave PAW DFT code, each broadened by exp(−x²/s²) with s = 0.15 eV, and counting both spins.", "known_error": "It wasn't checked against measurements. A measured Sommerfeld coefficient is larger than the bare one, by the electrons' coupling to vibrations and spins.", "at_the_fermi_level_per_ev_and_atom": 0.88}, "run_times": ["r²SCAN ground state and Kubo–Greenwood sums in our DFT code (100 atoms): 373 s on 16 vCPUs (AMD EPYC)."]}